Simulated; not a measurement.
{"formula": "SrC2", "space_group": "I4/mmm", "property": "Bader charges", "method": {"name": "r²SCAN, with Bader's analysis of the density", "program": "our DFT code", "known_error": "In our tests on over 100 crystals, our DFT code's and VASP's mean charges of an element differed by 0.01 e in the median, and by about 0.3 e at most, in perchlorates, where our DFT code's match a calculation with all the electrons."}, "notes": ["A Bader charge is not an oxidation state: in a salt it's usually smaller, and in an alloy it also counts how the atoms share the space.", "Our own script averages the atoms' charges, and gives any maximum of the density on a bond between two like atoms of a non-metal or metalloid to those atoms.", "The remaining notes are on the crystal's structure and ground state.", "The gap in r²SCAN is typically 20 to 30% too narrow, by our tests."], "structure": {"cell": {"a": 4.101, "c": 6.806}, "sites": [["Sr", "2a", 0, 0, 0], ["C", "4e", 0, 0, 0.408]], "relaxed_in": "r²SCAN", "starting_structure": "a calculated one from the Materials Project"}, "values": {"mean_charges_e": {"Sr": 1.6, "C": -0.8}, "mean_basin_volumes_Å3": {"Sr": 18.6, "C": 19.3}}, "ground_state": {"method": "r²SCAN", "program": "our DFT code", "energy_above_hull_meV_per_atom": 11, "magnetic_order": "none"}, "run_times": {"this_property": ["Our DFT code, r²SCAN single point with Bader charges (3 atoms, 9×9×9 k-mesh): 3 s on 4 vCPUs (AMD EPYC)."]}}